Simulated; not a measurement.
{"formula": "MgO", "space_group": "Fm-3m", "property": "the electronic and static permittivities, Born charges and optical vibrations at Γ", "method": {"name": "the dielectric response, starting from the crystal as relaxed in HSEsol", "program": "our DFT code", "run_in": "HSEsol", "as_run": ["Our DFT code calculated the response to a field and the vibrations at Γ by perturbation theory in HSEsol, for the relaxed crystal."], "by_quantity": ["birefringence: HSEsol, of the electrons alone, at long wavelengths; in size", "refractive index: HSEsol, of the electrons alone, at long wavelengths"], "in_general": "Perturbation theory gives the electronic permittivity and, except in most magnets, the Born charges. Where it can't take the ground state's functional, another stands in. Harmonic vibrations give the ions' part. Against measurements, r²SCAN's electronic permittivity was typically 5% off (HSE06's 2%), at worst 31% high or 66% low, and the top frequency 3%. Across 120 crystals, r²SCAN's static permittivity was typically 4% off below 20, and 21% above. Our DFT code gives the electrons' response and force constants. A repeat uses VASP. Our own scripts take slopes where runs give only forces or Berry phases, impose symmetry and sum rules, find the modes, and apply Gonze and Lee's formulas."}, "notes": ["Our DFT code calculated the response to a field and the vibrations at Γ by perturbation theory in HSEsol, for the relaxed crystal."], "values": {"electronic_permittivity": 2.97, "static_permittivity": 9.5, "refractive_index": 1.724, "birefringence": 0, "lowest_optical_vibration_at_Γ_in_cm⁻¹": 409, "highest_vibration_at_Γ_without_the_longitudinal_shift_in_cm⁻¹": 409, "highest_vibration_at_Γ_with_the_longitudinal_shift_in_cm⁻¹": 732}, "structure": {"cell": {"a": 4.174}, "sites": [["Mg", "4a", 0, 0, 0], ["O", "4b", 0.5, 0.5, 0.5]], "relaxed_in": "HSEsol", "starting_structure": "a measured one from the Crystallography Open Database"}, "notes_on_the_results": {"notes": ["Electronic permittivity ε∞, with the ions held: 2.97. Well below the gap and above the vibrations, the mean gives a refractive index of 1.724.", "Born charges in e, as means over directions: Mg +1.98, O −1.98.", "Static permittivity, with the ions free and the cell held: 9.55. The ions' part comes from the vibration at 409 cm⁻¹, whose kinetic energy is 60% O and 40% Mg.", "Optical vibrations at Γ, without the longitudinal shift, in cm⁻¹: 409* (×3). Those marked * are infrared-active. With the field that a long polar wave brings, the highest frequency in any direction is 732 cm⁻¹."]}, "run_times": {"this_calculation": ["Our DFT code, HSEsol DFPT Γ-point phonons with their ground state (2 atoms, 8×8×8 k-mesh): 8 s on 16 vCPUs (Intel Xeon).", "Our DFT code, HSEsol single point (2 atoms, 5×5×5 k-mesh): 2 s on 16 vCPUs (Intel Xeon).", "Our DFT code, HSEsol DFPT permittivity and Born charges with their ground state (2 atoms, 5×5×5 k-mesh, 6×6×6 k-mesh for the field's response in a reduced basis, 4×4×4 k-mesh for the exact exchange in that response): 8 s on 16 vCPUs (Intel Xeon).", "Together these used 4.8 vCPU-minutes."]}}